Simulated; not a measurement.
{"formula": "Bi5V2O12", "space_group": "C2", "property": "electronic permittivity and Born charges", "method": {"name": "HSE06 perturbation theory, with the ions held, on the structure from r²SCAN+U (U = 1 eV on V), in its magnetic order", "program": "dft", "known_error": "In our tests of HSE06 on 15 magnetic insulators, beside four in which it gave no value or didn't finish, the electronic permittivity was typically 6% from the measured one, and no crystal's mean error was much over 10%, except in two compounds of Eu, whose values were 20 and 51% too high."}, "notes": ["The indices and the reflectance, at normal incidence, hold well below the gap and above the vibrations, and the polarisability is by Clausius and Mossotti's relation. A single permittivity is a mean over directions, and the single index and the reflectance follow from the mean electronic permittivity. The principal indices are listed lowest first, and the birefringence is their spread.", "Tensors have x along a and y in the plane of a and b, and a Born tensor is that of the atom at its site's listed position, with a row for each direction of the field. An element's sites are numbered in the structure's order.", "The values leave out spin–orbit coupling.", "The remaining notes are on the crystal's structure and ground state.", "r²SCAN+U can choose the wrong magnetic order, or give one to a crystal that really has none.", "A U can give moments to a compound with one d electron that really has none, as it does the metal SrVO₃, and VO₂, whose ions really pair.", "With a U, an order of the d orbitals can distort a crystal far more than it really does."], "caution": "Some of these results are doubtful; see the notes after them.", "values": {"electronic_permittivity": 6.45, "refractive_index": 2.54, "principal_refractive_indices": [2.45, 2.496, 2.67], "birefringence": 0.22, "reflectance_below_the_gap": 0.189, "electronic_polarisability_Å3_per_formula_unit": 41.5, "electronic_permittivity_tensor": [[7.01, 0, 0.35], [0, 6.23, 0], [0.35, 0, 6.12]], "born_charges_e": [{"site": "Bi1", "mean": 5.4, "tensor": [[5.98, 0, 0.28], [0, 5.05, 0], [0.28, 0, 5.18]]}, {"site": "Bi2", "mean": 4.76, "tensor": [[4.25, -0.13, 0.69], [-0.2, 4.57, 0.16], [0.14, 0, 5.44]]}, {"site": "Bi3", "mean": 5.08, "tensor": [[5.73, -0.07, -0.6], [-0.21, 4.68, -0.3], [-0.21, -0.06, 4.84]]}, {"site": "V1", "mean": 6.36, "tensor": [[7.51, 0, 0.59], [0, 6.09, 0], [0.7, 0, 5.49]]}, {"site": "V2", "mean": 4.86, "tensor": [[6.86, 0, 1.3], [0, 5.17, 0], [1.5, 0, 2.54]]}, {"site": "O1", "mean": -2.78, "tensor": [[-1.26, -0.33, 0.99], [-0.2, -2.95, 0.71], [0.97, 1.16, -4.14]]}, {"site": "O2", "mean": -2.69, "tensor": [[-3.59, 0.1, -0.33], [0.12, -2.37, -0.26], [-0.43, -0.14, -2.11]]}, {"site": "O3", "mean": -3.03, "tensor": [[-2.66, -0.23, -0.15], [-0.77, -3.55, -0.21], [0.05, -0.04, -2.88]]}, {"site": "O4", "mean": -3.23, "tensor": [[-4.84, -0.08, -0.62], [-0.48, -2.25, -0.15], [-0.77, -0.03, -2.61]]}, {"site": "O5", "mean": -3.15, "tensor": [[-2.78, 0.03, -0.11], [0.81, -3.86, 0.25], [0, -0.07, -2.82]]}, {"site": "O6", "mean": -3.26, "tensor": [[-5.04, -0.94, -0.95], [-0.29, -2.43, -0.11], [-0.99, -0.26, -2.33]]}]}, "structure": {"cell": {"a": 12.527, "b": 6.048, "c": 7.433, "beta": 107.02}, "sites": [["Bi", "2a", 0, 0, 0], ["Bi", "4c", 0.1853, 0.4959, 0.8571], ["Bi", "4c", 0.1881, 0.4968, 0.33], ["V", "2b", 0, 0.2025, 0.5], ["V", "2b", 0, 0.7362, 0.5], ["O", "4c", 0.0006, 0.0115, 0.6774], ["O", "4c", 0.0015, 0.4975, 0.3229], ["O", "4c", 0.1473, 0.259, 0.0756], ["O", "4c", 0.1497, 0.2609, 0.574], ["O", "4c", 0.1513, 0.7445, 0.0753], ["O", "4c", 0.1517, 0.7477, 0.5772]], "relaxed_in": "r²SCAN+U (U = 1 eV on V)", "starting_structure": "a calculated one from the Alexandria database"}, "ground_state": {"method": "r²SCAN+U", "program": "dft", "energy_above_hull_meV_per_atom": 79, "magnetic_order": "antiferromagnetic"}, "notes_on_the_results": {"notes": ["The field's k-mesh was a little too coarse. So HSE06's response is corrected by half of the change that PBEsol+U shows from that mesh to a converged one, since HSE06's electronic permittivity changed by about that share in our tests. Uncorrected, the mean electronic permittivity is 6.36.", "Where the gap without exact exchange is narrow or closed, as it is here, HSE06's electronic permittivity can be far off. In our test on PbS, as HSE06 relaxed it, it was 24% too low.", "The structure's stability wasn't tested in HSE06. In r²SCAN+U a vibration at Γ is imaginary, at 52i cm⁻¹.", "The remaining notes are on the crystal's structure and ground state.", "The crystal's relaxation began in space group C2/m with 19 atoms in the primitive cell, and didn't keep that symmetry."]}, "run_times": {"this_property": ["HSE06 single point (38 atoms, 12 k-points, spin-polarised): 11 min on 16 vCPUs (AMD EPYC).", "HSE06 DFPT permittivity and Born charges with their ground state (38 atoms, 12 k-points, spin-polarised): 92 min on 32 vCPUs (AMD EPYC).", "PBEsol+U single point, 3 runs (38 atoms, spin-polarised): from 17 s (24 k-points) to 26 s (72 k-points) on 16 vCPUs (AMD EPYC), summing to 69 s.", "PBEsol+U search for the lowest filling of the orbitals (38 atoms, 9 k-points, spin-polarised, light settings): 2.2 min on 4 vCPUs (AMD EPYC).", "PBEsol+U single point with band energies, 2 runs (38 atoms, 72 k-points, spin-polarised): 82 s (bands at 45 k-points) and 97 s (bands at 62 k-points) on 16 vCPUs (AMD EPYC).", "PBEsol+U DFPT permittivity and Born charges with their ground state (38 atoms, 12 k-points, spin-polarised): 7.3 min on 16 vCPUs (AMD EPYC).", "PBEsol+U DFPT permittivity and Born charges with their ground state (38 atoms, 48 k-points, 288-point k-mesh for the field's response in a reduced basis, spin-polarised): 43 min on 32 vCPUs (Intel Xeon).", "Together these used 78 vCPU-hours."]}}